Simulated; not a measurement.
{"formula": "Ba2MgPd2", "space_group": "R-3m", "property": "one free layer's structure and bands, and the energy to peel it off the crystal", "method": {"name": "r²SCAN+rVV10", "program": "our DFT code", "known_error": "In our tests its exfoliation energies lay within the wide scatter of measurements for three crystals and 35% under the one measurement for a fourth, and of gapless layers only graphene has been compared, whose work function it put 0.3 eV too low."}, "notes": ["The layer's values leave out spin–orbit coupling.", "The layer was relaxed with about 14 Å of vacuum between its images, keeping its symmetry, and wasn't tested for distortions or unstable vibrations. Its cell is converged to about 0.3% by its stress, with any steps made between relaxations in fixed cells.", "The space group and the ground state are the bulk crystal's, as are the sizes of the errors in the later notes, though their warnings about the method hold for the layer too."], "caution": "Some of these results are doubtful; see the notes after them.", "values": {"exfoliation_energy_meV_per_Å2": 25.7, "exfoliation_energy_meV_per_atom": 91, "exfoliation_energy_from_a_better_stacking_meV_per_Å2": 30.5, "layer_band_gap_eV": 0.0, "layer_states_at_fermi_level_per_eV_per_atom": 0.25, "layer_band_overlap_eV": 0.13, "layer_work_function_eV": 2.48, "layer_magnetic_order": "none", "layer_thickness_between_outermost_nuclei_Å": 5.12, "layer_strain_when_freed_percent": 0.8, "layer_spacing_in_the_crystal_Å": 9.87, "shortest_contact_between_layers_Å": 4.63}, "structure": {"free_layer": {"layer_group_in_its_standard_setting": "p-3m1", "cell": {"a": 4.56, "b": 4.56, "gamma": 120.0}, "columns": ["element", "x", "y", "height_Å"], "atoms": [["Ba", 0.6667, 0.3333, -2.558], ["Ba", 0.3333, 0.6667, 2.558], ["Mg", 0.0, 0.0, 0.0], ["Pd", 0.3333, 0.6667, -0.679], ["Pd", 0.6667, 0.3333, 0.679]], "relaxed_in": "r²SCAN+rVV10"}, "bulk_crystal": {"cell": {"a": 4.525, "c": 29.6}, "sites": [["Ba", "6c", 0, 0, 0.4218], ["Mg", "3a", 0, 0, 0], ["Pd", "6c", 0, 0, 0.311]], "relaxed_in": "r²SCAN+rVV10", "starting_structure": "a calculated one from the Alexandria database"}}, "ground_state": {"method": "r²SCAN+rVV10", "program": "our DFT code", "energy_above_hull_meV_per_atom": 49, "magnetic_order": "none"}, "repeats": [{"of": "the peeling of one layer", "report": ["VASP repeated the free layer in r²SCAN+rVV10, with its atoms where our DFT code left them, and our DFT code's figures are in brackets: it has no gap either, its highest filled level lies 2.48 eV below the vacuum's (2.48) and the exfoliation energy is 25.8 meV/Å² (25.7)."]}], "notes_on_the_results": {"notes": ["Those differ slightly, which adds to the error of any difference between the runs, and can by itself fail a check.", "By an estimate from runs of rigid layers, the crystal would gain 4.8 meV/Å² by sliding its layers to another stacking.", "The layer's bands overlap only slightly, and the method makes gaps too narrow, so the real layer may have one.", "The shortest contact between the crystal's layers is Ba–Ba, which may be partly a chemical bond, unlike those in the van der Waals crystals of our tests."]}, "run_times": {"this_property": ["Our DFT code, r²SCAN+rVV10 single point, 6 runs (5 atoms, 1,008 k-points): 12 to 86 s each on 4 vCPUs, summing to 3.0 min.", "Our DFT code, r²SCAN+rVV10 single point, 10 runs (5 atoms, 1,008 k-points): 12 to 33 s each on 16 vCPUs, summing to 3.3 min.", "Our DFT code, r²SCAN+rVV10 single point, 4 runs (5 atoms, cell with vacuum): from 9 s (49 k-points) to 47 s (144 k-points, spin-polarised) on 4 vCPUs, summing to 2.4 min.", "Our DFT code, r²SCAN+rVV10 relaxation in a fixed cell, 3 runs (5 atoms, 144 k-points, cell with vacuum, 3 steps): 11 to 21 s each on 16 vCPUs (AMD EPYC), summing to 45 s.", "Our DFT code, r²SCAN+rVV10 single point with band energies, 4 runs (5 atoms, 49 k-points, cell with vacuum): from 10 s (bands at 21 k-points) to 16 s (bands at 72 k-points) on 4 vCPUs (AMD EPYC), summing to 53 s.", "Our DFT code, r²SCAN+rVV10 single point with band energies (5 atoms, 49 k-points, bands at 301 k-points, cell with vacuum): 12 s on 16 vCPUs (AMD EPYC).", "Together these used 93 vCPU-minutes."]}}